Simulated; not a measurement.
{"formula": "HgCoBr4", "space_group": "P-42c", "property": "Bader charges", "method": {"name": "r²SCAN+U+rVV10 (U = 2.3 eV on Co), with Bader's analysis of the density", "program": "our DFT code", "known_error": "In our tests on over 100 crystals, our DFT code's and VASP's mean charges of an element differed by 0.01 e in the median, and by about 0.3 e at most, in perchlorates, where our DFT code's match a calculation with all the electrons."}, "notes": ["A Bader charge is not an oxidation state: in a salt it's usually smaller, and in an alloy it also counts how the atoms share the space.", "Our own script averages the atoms' charges, and gives any maximum of the density on a bond between two like atoms of a non-metal or metalloid to those atoms.", "The values leave out spin–orbit coupling.", "The remaining notes are on the crystal's structure and ground state.", "In our tests on five chlorides and bromides, the gap in r²SCAN with a U was up to 1.5 eV too narrow.", "r²SCAN+U+rVV10 can choose the wrong magnetic order, or give one to a crystal that really has none."], "caution": "The crystal's structure or ground state is in some doubt; see the notes after the results.", "structure": {"cell": {"a": 5.78, "c": 11.129}, "sites": [["Hg", "2e", 0, 0, 0], ["Co", "2b", 0.5, 0, 0.25], ["Br", "8n", 0.2663, 0.2704, 0.6322]], "relaxed_in": "r²SCAN+U+rVV10 (U = 2.3 eV on Co)", "starting_structure": "a calculated one from the Alexandria database"}, "values": {"mean_charges_e": {"Hg": 0.7, "Co": 1.09, "Br": -0.45}, "mean_basin_volumes_Å3": {"Hg": 25.9, "Co": 14.0, "Br": 36.5}}, "ground_state": {"method": "r²SCAN+U+rVV10", "program": "our DFT code", "energy_above_hull_meV_per_atom": 50, "magnetic_order": "ferromagnetic", "kind_of_order_is_decided_in_this_method": false}, "notes_on_the_results": {"notes": ["The remaining notes are on the crystal's structure and ground state.", "The magnetic order is undecided, since the lowest states are too close to rank with confidence.", "The gap depends on the order: in r²SCAN+U+rVV10 and on the same k-points, another state, with opposed spins and no net moment, has a gap that is 0.19 eV wider."]}, "run_times": {"this_property": ["Our DFT code, r²SCAN+U+rVV10 single point with Bader charges (12 atoms, 128 k-points, spin-polarised): 43 s on 16 vCPUs (Intel Xeon)."]}}